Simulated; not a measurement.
{"series": "Films of O-terminated monoclinic MoO2(010) between two crystals of Mo(110)", "what_changes": "the film's thickness", "about": "These values are gathered from the members' own records, and the series may have further members that aren't given here. A pair of members is compared in the methods that have both. The methods disagree on it if two put it in opposite orders, each by more than any stated margin, and it's otherwise too close to tell if one is within that margin. Signs are counted likewise. A percentage is null where the mean size is within the margin. Agreement between methods doesn't show that they're right.", "quantities": [{"quantity": "the specific resistance at 300 K, in fΩ m²", "methods_and_checks": ["Landauer transmission at zero bias between perfect leads, by plane-wave DFT, with every method on one structure. The value is 1/G − (1/G₁ + 1/G₂)/2, where G₁ and G₂ are the ballistic conductances of the two leads alone. This method missed its lab check. On sharp joins of 27 pairs of elemental metals, the main method differed from the resistances measured in cold, mostly sputtered multilayers by a factor of 1.8 on average, with 16 too high, and several off by over threefold. A magnet counted by a quarter of the sum of its two spins' resistances. Without the 4 pairs that mix most in those samples the mean factor was 1.6. Where two pairs' measurements differ by over 75%, it ordered them rightly 83% of the time. Through a layer of h-BN it was many orders of magnitude under the one measurement, whose transferred sheet may not have been in clean contact. We found no usable measurement for a conducting liner, a residue or a compound's join."], "members": [{"member": "3 atomic planes of O-terminated monoclinic MoO2(010)", "note": "12:3:12 cells of Mo:MoO2:Mo, with their closest rows of metal atoms 12° apart and strains of up to 2.8%. The MoO2 is partly rebuilt, with its atoms 1.1 Å from its crystal's sites on average, and up to 2.2 Å.", "r²SCAN": 1.18, "PBEsol": 1.11, "LAK": 1.26}, {"member": "6 atomic planes of O-terminated monoclinic MoO2(010)", "note": "12:3:12 cells of Mo:MoO2:Mo, with their closest rows of metal atoms 12° apart and strains of up to 2.8%. The MoO2 is partly rebuilt, with its atoms 0.7 Å from its crystal's sites on average, and up to 2.1 Å. Other forms, in r²SCAN: 3.03 (0.02 J/m² higher).", "r²SCAN": 3.27, "PBEsol": 2.9, "LAK": 3.49}, {"member": "9 atomic planes of O-terminated monoclinic MoO2(010)", "note": "12:3:12 cells of Mo:MoO2:Mo, with their closest rows of metal atoms 12° apart and strains of up to 2.8%. The MoO2 is partly rebuilt, with its atoms 0.4 Å from its crystal's sites on average, and up to 2.4 Å. r²SCAN's resistance is with spin, and with moments of up to 0.6 μB at or near the film. Without spin the same structure has 4.14 fΩ m² (14% less). PBEsol and LDA lost those moments, which may be an artefact of r²SCAN, so the value without spin is the one to compare across methods. In PBEsol and LDA: some or all of the moments that the run started with faded. The largest moment between the leads is 0.6 μB in r²SCAN, 0.0 μB in PBEsol and 0.0 μB in LDA.", "r²SCAN": 4.79, "PBEsol": 3.63, "LDA": 3.57}, {"member": "15 atomic planes of O-terminated monoclinic MoO2(010)", "note": "12:3:12 cells of Mo:MoO2:Mo, with their closest rows of metal atoms 12° apart and strains of up to 2.8%. The MoO2 is partly rebuilt, with its atoms 0.1 Å from its crystal's sites on average, and up to 2.3 Å. r²SCAN's resistance is with spin, and with moments of up to 0.6 μB at or near the film. Without spin the same structure has 4.82 fΩ m² (17% less). PBEsol and LDA lost those moments, which may be an artefact of r²SCAN, so the value without spin is the one to compare across methods. In PBEsol and LDA: some or all of the moments that the run started with faded. The largest moment between the leads is 0.6 μB in r²SCAN, 0.0 μB in PBEsol and 0.0 μB in LDA. Other forms, in r²SCAN: 6.31 (0.00 J/m² higher).", "r²SCAN": 5.78, "PBEsol": 4.44, "LDA": 4.4}], "agreement": {"margin": 0.02, "all methods": {"on_each_member's_sign": {"agree": 4, "disagree": 0}, "on_each_pair's_order": {"agree": 6, "disagree": 0}}, "PBEsol against r²SCAN": {"on_each_member's_sign": {"agree": 4, "disagree": 0}, "on_each_pair's_order": {"agree": 6, "disagree": 0}, "mean_difference": -0.735, "mean_absolute_difference_as_percent_of_the_mean_size": 19.6, "mean_absolute_difference_in_changes_between_members_as_percent_of_their_mean_size": 30.0}, "LAK against r²SCAN": {"on_each_member's_sign": {"agree": 2, "disagree": 0}, "on_each_pair's_order": {"agree": 1, "disagree": 0}, "mean_difference": 0.15, "mean_absolute_difference_as_percent_of_the_mean_size": 6.7, "mean_absolute_difference_in_changes_between_members_as_percent_of_their_mean_size": 6.7}, "LDA against r²SCAN": {"on_each_member's_sign": {"agree": 2, "disagree": 0}, "on_each_pair's_order": {"agree": 1, "disagree": 0}, "mean_difference": -1.3, "mean_absolute_difference_as_percent_of_the_mean_size": 24.6, "mean_absolute_difference_in_changes_between_members_as_percent_of_their_mean_size": 16.2}}}, {"quantity": "the work of adhesion (the least, where several interfaces were parted), in J/m²", "methods_and_checks": ["Plane-wave DFT, at 0 K, with the other methods as single points. Works of adhesion missed our lab check, on 12 similar pairs, nearly all with Cu. Clean cells at 0 K differed from the measurements, most of which were made hot, by 99% of their size on average (10 too high)."], "members": [{"member": "3 atomic planes of O-terminated monoclinic MoO2(010)", "note": "12:3:12 cells of Mo:MoO2:Mo, with their closest rows of metal atoms 12° apart and strains of up to 2.8%. The MoO2 is partly rebuilt, with its atoms 1.1 Å from its crystal's sites on average, and up to 2.2 Å.", "r²SCAN": 3.21, "PBEsol": 3.38, "RPBE": 2.26}, {"member": "6 atomic planes of O-terminated monoclinic MoO2(010)", "note": "12:3:12 cells of Mo:MoO2:Mo, with their closest rows of metal atoms 12° apart and strains of up to 2.8%. The MoO2 is partly rebuilt, with its atoms 0.7 Å from its crystal's sites on average, and up to 2.1 Å.", "r²SCAN": 3.17, "PBEsol": 3.35, "RPBE": 2.12}, {"member": "9 atomic planes of O-terminated monoclinic MoO2(010)", "note": "12:3:12 cells of Mo:MoO2:Mo, with their closest rows of metal atoms 12° apart and strains of up to 2.8%. The MoO2 is partly rebuilt, with its atoms 0.4 Å from its crystal's sites on average, and up to 2.4 Å.", "r²SCAN": 2.55, "PBEsol": 2.72, "RPBE": 1.65}, {"member": "15 atomic planes of O-terminated monoclinic MoO2(010)", "note": "12:3:12 cells of Mo:MoO2:Mo, with their closest rows of metal atoms 12° apart and strains of up to 2.8%. The MoO2 is partly rebuilt, with its atoms 0.1 Å from its crystal's sites on average, and up to 2.3 Å.", "r²SCAN": 2.56, "PBEsol": 2.74, "RPBE": 1.67}], "agreement": {"margin": 0.05, "all methods": {"on_each_member's_sign": {"agree": 4, "disagree": 0}, "on_each_pair's_order": {"agree": 4, "disagree": 0, "too_close_to_tell": 2}}, "PBEsol against r²SCAN": {"on_each_member's_sign": {"agree": 4, "disagree": 0}, "on_each_pair's_order": {"agree": 4, "disagree": 0, "too_close_to_tell": 2}, "mean_difference": 0.175, "mean_absolute_difference_as_percent_of_the_mean_size": 6.1, "mean_absolute_difference_in_changes_between_members_as_percent_of_their_mean_size": 1.5}, "RPBE against r²SCAN": {"on_each_member's_sign": {"agree": 4, "disagree": 0}, "on_each_pair's_order": {"agree": 4, "disagree": 0, "too_close_to_tell": 2}, "mean_difference": -0.948, "mean_absolute_difference_as_percent_of_the_mean_size": 33.0, "mean_absolute_difference_in_changes_between_members_as_percent_of_their_mean_size": 20.5}}}]}